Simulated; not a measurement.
{"title": "Selective deposition: MoOCl₄ [tetrachlorooxomolybdenum] on a layer of the inhibitor aniline on bare W(110)", "layer": {"each_molecule_binds_by": "aniline → C₆H₆N* + ½ H₂", "molecules_in_the_full_cell": 4, "molecules_per_nm2": 2.7, "note": "The layer is taken as given here, whether or not it would form and last at a process's temperature."}, "notation": "A star marks what is bound to the surface, and an inhibitor's group is written as its formula in square brackets.", "series": [{"series": "Selective deposition: MoOCl₄ [tetrachlorooxomolybdenum] on a layer of aniline on each surface", "what_changes": "the surface"}, {"series": "Selective deposition: each precursor on a layer of aniline on bare W(110)", "what_changes": "the precursor"}, {"series": "Selective deposition: MoOCl₄ [tetrachlorooxomolybdenum] on a layer of each inhibitor on bare W(110)", "what_changes": "the inhibitor"}], "method": {"slab": "The slab was cut from the bulk crystal, with 4 atomic layers. The lowest 2 are held at the bulk's places. Its pattern was then repeated in a wider cell. Learned potentials proposed the layer's packing. For this record DFT relaxed all but the 42 held atoms of the slab's 136 (W₈₄C₂₄H₂₄N₄), in a periodic cell of 12.94 by 12.94 Å at 118° (1.48 nm²) that is 27.5 Å high. Those atoms and that height are the full layer's.", "dft": "Plane-wave PAW DFT, with a cutoff of 540 eV (around which the plane waves fade out), a 2×2 mesh of k-points shifted from Γ by 0.5 and 0.5 of a step, Gaussian smearing of 0.2 eV and a dipole correction. Each gas is one molecule in a box, at the same cutoff. Structures were converged on r²SCAN+rVV10's own forces, to 0.05 eV/Å, or at worst 0.1, unless a doubt says otherwise, by our optimiser, in which a learned potential only chooses the next point. Each energy is then a single point with a search for lower electronic states, magnetic ones included. The values in optB88-vdW and rev-vdW-DF2 are such single points on r²SCAN+rVV10's structures, and not those methods' own minima or saddles. The values on a finer k-mesh are single points on the same structures.", "search": "The structures were proposed by the potential PET-MAD (PET-MAD-S 1.6, learned from r²SCAN without spin), with D3(BJ) added. For binding, the whole precursor was dropped on the layer from up to 32 starts, and the lowest were briefly annealed with the layer. A reaction's own start counts as bound too, unless the potential's way in to it has a hump that would hinder it. A lower start behind such a hump is noted, or listed as a reaction if it binds by over 1.8 eV. Each search's energies count from the lowest, in DFT, of a few forms of the layer alone, among them any lower one that it had itself made. These reactions were searched, unless a note says otherwise: the sort that is fastest on the clean face and up to two others, at the roomiest places that the layer leaves, and the likeliest of a few sorts of attack on the inhibitor. For each, the precursor was lowered into the layer from up to 32 starts, held with its bonds half made, and annealed. The lowest structures were climbed to saddles, or scanned along those bonds. Where the top was low, the precursor was also drawn back out by stages, to look for a higher point on its way in. DFT then converged the best path's top and its products, but didn't follow the path between them. A saddle has a negative curvature in DFT along the reacting bonds, and may have soft unstable motions besides. Where none was reached, the top is a structure that springs held, without the springs' energy, which can lie above or below the true saddle. Where the way in has a top too, the values are for the one whose free energy at 500 K is estimated to be higher, and each rate takes whichever is higher by its own method and temperature. A second learned potential also annealed some of the best structures, and its structure is used where DFT found that clearly lower. A lower pose or path, or another reaction altogether, may exist.", "warnings": "The optimiser's points go through the program's interface for dynamics, which can warn of a trajectory's energy whenever the search jumps to an unrelated structure. A real change of electronic state at a given structure shows against its single point, and is then listed as a doubt.", "states": "All of these are r²SCAN+rVV10's, unless a key names another method. An atom's number is its place in the cell, and a bonded neighbour is any atom within about 1.3 times the sum of the covalent radii, which at a saddle can be a mere contact. Energies count from the surface before the step, with any arriving gas far away. Atoms' moments are Hirshfeld's. The dipole is the whole cell's, and is positive where its positive end is on top. The room above a site is the mean distance to the inhibitors' nearest heavy atom from points 1.5, 3 and 4.5 Å above it, each counted up to 6 Å. Positions are those of the precursor and the atoms that hold it, with the vacuum along +z.", "rates": "Rates are by transition-state theory, from each named method's energies on r²SCAN+rVV10's structures, with a value for each temperature. The spread is the range of the methods' logarithms. rev-vdW-DF2 and optB88-vdW are close kin, so their agreement shows little. Gases are ideal, with their translation, rigid rotation, symmetry number and spin. Vibrations from the clean face are r²SCAN+rVV10's harmonic ones for the same sort of state without the inhibitor, so they leave out any entropy that crowding takes. Estimated vibrations come from a rule of ours, which turns a gas's rigid motions into soft vibrations and is fitted to calculated ones, so their prefactors are only typical ones. On 919 calculated states, most of them outside that fit, it misses the free energy's thermal part by 12% on average (about 13-fold in a rate at 280 °C), and by far more with bulky ligands, so it's shifted to match a like calculated state where there is one. Every site is taken to cover 0.2 nm², to match the calculated one, to ignore its neighbours and to trap each molecule that strikes it while it's empty. Desorption follows from that by detailed balance. “At once” marks a constant over kT/h, about 10¹³ s⁻¹, where this theory fails and no spread is given. A reaction's rate is how fast an unreacted site is converted for good, if that were its only reaction. A product can fall back until its by-product leaves, or until a further step uses it up, which is assumed to take a second. Only the time that a site spends unreacted is counted, so a rate can exceed that step's. The rate includes the wait for a molecule, so it can't exceed the collisions, and methods that all reach that limit may still differ on the barrier. Tunnelling, other conformers and a weakly bound molecule's free gliding are left out, so the spread isn't the whole error. These are single steps on an ideal face, and not rates of growth."}, "known_errors": ["This method's transition states missed our check against measurements: r²SCAN+rVV10 put 18 of 19, mostly of small molecules on silicon and metals, lower against the gas than experiments do, and was off by 0.38 eV on average (76% of their mean size, or 3.7 decades in a rate at 250 °C), and rev-vdW-DF2 by 0.30 eV (59%). A second check judged r²SCAN+rVV10's mean errors by pass marks that we fixed beforehand. Its measurements are mostly of small molecules, and its desorptions mostly of weakly bound ones, near 200 K. The 55 free-energy barriers to desorption from metals were 22% off, mostly too high, which passes, but is no better than guessing one value for all (rev-vdW-DF2 was 30% off, mostly too low, and misses). Without Au and Ag r²SCAN+rVV10's error is 32%, which would miss. The 31 on bare oxides and graphite were 18% off, which passes (rev-vdW-DF2 was 29% off, and misses). The 20 prefactors of desorption were 1.5 decades off, mostly too high, which only just passes, but is no better than guessing one value for all. The 16 free-energy barriers to a first reaction on metals were 26% off, mostly too low, which misses (rev-vdW-DF2 was 26% off, mostly too low, and misses). The 14 free-energy barriers to a layer's decomposition on metals were 51% off, mostly too high, which misses, and is no better than guessing one value for all (rev-vdW-DF2 was 50% off, and misses). The worst was four times too high, in a perfect layer that left its fragments no free site, and 3 more layers gave no value. The 10 chances that a precursor reacts at a collision were 4.2 decades off, too high in 8, which misses, and is no better than guessing one value for all (rev-vdW-DF2 was 4.0 decades off, too high in 8, and misses). About half of those references are our estimates from the dose that saturates a face, whereas the calculation is for its best site. The 12 chances that H₂ or CH₄ reacts at a collision with a metal were 1.6 decades off, too high in 12, which passes (rev-vdW-DF2 was 1.0 decades off, too high in 10, and passes). The 43 full layers' densities were 27% off, which misses. On metals the outcome was right for 42 of 43 molecules that react on heating, and 18 of 27 that leave whole, which misses. Another 5 of its slowest cases hadn't ended. No rate was checked for a precursor of Mo, Ru or Hf, on a native oxide, or for any precursor on a layer.", "The layer is one packing in a small periodic cell, on an ideal slab, and a missing molecule repeats in every cell. A real layer has a range of gaps, and boundaries and dirt, and can spread aside to make room. A co-reactant can also change it, as by hydrolysing a silane's remaining ligands. So these numbers don't say whether a real film grows. No barrier in a layer has been checked against a measurement.", "Forty cases on layers were searched again, from another seed and with twice the effort. In r²SCAN+rVV10, 76 bound states moved by 0.06 eV on average (5% of the binding), and three were lower by 0.2 to 0.9 eV. 126 reactions' tops moved by 0.15 eV (13% of their mean distance from the gas's level): 12 were lower by 0.2 to 1.3 eV, and 14 higher by 0.2 to 1.0. So the fastest rate at 250 °C moved over a hundredfold on 17 of 75 faces. Both searches share their potentials and their rules for sites, and can miss the same path.", "Outside the rates, energies are electronic ones, extrapolated to no smearing, with no zero-point, thermal or entropy terms and no spin–orbit coupling. They hold for this slab and coverage, and the slab's size wasn't varied for this case.", "These are calculated steps on ideal slabs, and no forecast of whether or where a film grows, even where the methods agree. A rule that we built on such steps called 22 of 50 published cases of selective deposition rightly (44%), where always saying “no selectivity” gets 25."], "on_the_full_layer": {"the_layer_alone": {"room_above_the_roomiest_site_Å": 2.6, "work_function_eV": 3.13, "dipole_e_Å": 1.58}, "binding": {"doubts": ["Some of these results are doubtful; see the notes after them."], "value": {"quantity": "adsorption energy of the whole precursor, which is negative where it binds", "eV": {"r²SCAN+rVV10": -3.51, "optB88-vdW": -3.03, "rev-vdW-DF2": -2.8, "r²SCAN+rVV10 on a finer k-mesh": -3.48}, "agreement": "The slab's 3 methods with dispersion agree on the sign, and span 0.71 eV, or 20% of r²SCAN+rVV10's value."}, "held_by": "bonding of its O to the face's W, bonding of its Cl to the face's W and hydrogen bonding of its Cl to an inhibitor's H", "shortest_distances_Å": {"its Cl to the face's W": 2.55, "its O to the face's W": 1.98}, "height_of_its_Mo_above_the_undisturbed_layer's_highest_heavy_atom_Å": -1.0, "bader_charge_of_the_bound_molecule_e": -1.49, "notes_on_the_results": {"doubts": ["The search moved inhibitors by up to 1.9 Å across the face, and the energies include that. No barrier to those moves was calculated, so the layer may block more than this shows."]}}, "reactions": [{"sort": "scission of its Mo–Cl bond", "equation": "MoOCl₄ → MoOCl₃* + Cl*", "outcome": "DFT converged a saddle, which in the learned potential leads from the whole precursor to the products. On the way in between the inhibitors, the potential found no hump that lay above both its own top of the reaction and a level 1.1 eV under the gas.", "values": [{"quantity": "energy of the saddle, from the layer and the gas apart", "eV": {"r²SCAN+rVV10": -0.7, "optB88-vdW": -0.22, "rev-vdW-DF2": -0.19, "r²SCAN+rVV10 on a finer k-mesh": -0.72}, "agreement": "The slab's 3 methods with dispersion agree on the sign, and span 0.51 eV, or 73% of r²SCAN+rVV10's value."}, {"quantity": "barrier, from the bound precursor to the saddle", "eV": {"r²SCAN+rVV10": 2.8, "optB88-vdW": 2.81, "rev-vdW-DF2": 2.61, "r²SCAN+rVV10 on a finer k-mesh": 2.76}, "agreement": "The slab's 3 methods with dispersion span 0.20 eV, or 7% of r²SCAN+rVV10's value."}, {"quantity": "reaction energy with all the products on the surface, from the layer and the gas apart", "eV": {"r²SCAN+rVV10": -3.91, "optB88-vdW": -3.14, "rev-vdW-DF2": -3.25, "r²SCAN+rVV10 on a finer k-mesh": -3.92}, "agreement": "The slab's 3 methods with dispersion agree on the sign, and span 0.77 eV, or 20% of r²SCAN+rVV10's value."}], "states": [{"state": "the reaction's top", "energy_eV": -0.7, "lengths_Å": {"Mo137–Cl140": 3.31, "Mo137–W76": 3.94, "Cl140–W75": 2.39}, "height_of_its_Mo_above_the_undisturbed_layer's_highest_heavy_atom_Å": -1.0, "bonded_neighbours_Å": {"W75": "Cl140 2.39, 10 W at 2.59 to 3.18", "W76": "Cl140 2.53, 10 W at 2.67 to 3.23", "Mo137": "O138 1.66, Cl141 2.32, Cl142 2.34, Cl139 2.40", "Cl140": "W75 2.39, W76 2.53"}, "bader_charges_e": {"W75": 0.3, "W76": 0.11, "Mo137": 1.86, "Cl140": -0.64}, "moments_muB": {"cell": 1.39, "W75": 0.0, "W76": -0.06, "Mo137": 1.24, "Cl140": 0.01}, "work_function_eV": 4.16, "dipole_e_Å": 0.73}, {"state": "the products on the surface", "energy_eV": -3.91, "lengths_Å": {"Mo137–Cl140": 4.89, "Mo137–W76": 4.1, "Cl140–W75": 2.45}, "height_of_its_Mo_above_the_undisturbed_layer's_highest_heavy_atom_Å": -2.6, "bonded_neighbours_Å": {"W75": "Cl140 2.45, 10 W at 2.60 to 3.17", "W76": "O138 2.04, Cl140 2.52, 10 W at 2.67 to 3.20", "Mo137": "N98 2.10, O138 2.24, Cl142 2.39, Cl141 2.42, Cl139 2.59, W77 2.50, W82 2.67, W78 3.09", "Cl140": "W75 2.45, W76 2.52"}, "bader_charges_e": {"W75": 0.3, "W76": 0.5, "Mo137": 1.19, "Cl140": -0.61}, "moments_muB": {"cell": 0.5, "W75": 0.0, "W76": 0.0, "Mo137": 0.54, "Cl140": 0.0}, "work_function_eV": 3.84, "dipole_e_Å": 0.99}]}, {"sort": "an attack at the inhibitor's own N–H", "equation": "[C₆H₅N]H* + MoOCl₄ → [C₆H₅N]MoCl₄(OH)*"}, {"sort": "the reaction of a pose as DFT relaxed it", "equation": "MoOCl₄ → its products* (Mo–Cl parted)", "outcome": "A pose that the learned potential had reached from the gas, with springs keeping the precursor whole, reacted as DFT relaxed it. No barrier before that pose was searched for.", "doubts": ["Some of these results are doubtful; see the notes after them."], "values": [{"quantity": "reaction energy with all the products on the surface, from the layer and the gas apart", "eV": {"r²SCAN+rVV10": -2.4, "optB88-vdW": -2.14, "rev-vdW-DF2": -1.94, "r²SCAN+rVV10 on a finer k-mesh": -2.41}, "agreement": "The slab's 3 methods with dispersion agree on the sign, and span 0.46 eV, or 19% of r²SCAN+rVV10's value."}], "states": [{"state": "the products on the surface", "energy_eV": -2.4, "height_of_its_Mo_above_the_undisturbed_layer's_highest_heavy_atom_Å": 0.8, "bonded_neighbours_Å": {"Mo137": "O138 1.69, Cl140 2.28, Cl139 2.30, Cl142 2.31"}, "bader_charges_e": {"Mo137": 2.02}, "moments_muB": {"cell": 1.57, "Mo137": 1.25}, "work_function_eV": 4.73, "dipole_e_Å": 0.26}], "notes_on_the_results": {"doubts": ["Its product has a MoOCl₃ with no bond to the face or the layer. Whether that would stay wasn't calculated."]}}], "not_searched": ["The clean face's reaction MoOCl₄ → MoCl₂* + O* + Cl* + Cl*, in which further bonds part too wasn't searched here."], "note_on_the_rates": "The bound precursor hardly leaves at these temperatures, so its metal is taken up however slowly it then reacts.", "rates": {"celsius": [250, 400, 550], "gas_pressure_Pa": 10, "log10_collisions_with_a_site_per_second": [4.2, 4.1, 4.1], "the_whole_molecule": {"vibrations": "estimated", "entropy_of_adsorption_J_per_mol_K_at_400_C_and_1_bar": -193, "desorption": {"log10_prefactor_per_second_at_400_C": 18.0, "arrhenius_activation_energy_eV_at_400_C": {"r²SCAN+rVV10": 3.38, "rev-vdW-DF2": 2.67, "optB88-vdW": 2.9}, "log10_rate_constant_per_second": {"r²SCAN+rVV10": [-14.6, -7.3, -2.7], "rev-vdW-DF2": [-7.8, -2.0, 1.6], "optB88-vdW": [-10.0, -3.7, 0.2], "spread": [6.8, 5.3, 4.3]}}, "log10_share_of_sites_taken_if_it_did_not_react": {"r²SCAN+rVV10": [0.0, 0.0, 0.0], "rev-vdW-DF2": [0.0, 0.0, 0.0], "optB88-vdW": [0.0, 0.0, 0.0], "spread": [0.0, 0.0, 0.0]}}, "reactions": [{"equation": "MoOCl₄ → MoOCl₃* + Cl*", "vibrations": "from the clean face and estimated", "over_its_transition_state_from_the_bound_molecule": {"log10_prefactor_per_second_at_400_C": 13.2, "arrhenius_activation_energy_eV_at_400_C": {"r²SCAN+rVV10": 2.86, "rev-vdW-DF2": 2.67, "optB88-vdW": 2.87}, "log10_rate_constant_per_second": {"r²SCAN+rVV10": [-14.3, -8.2, -4.3], "rev-vdW-DF2": [-12.5, -6.8, -3.1], "optB88-vdW": [-14.4, -8.3, -4.3], "spread": [1.9, 1.5, 1.2]}}, "log10_reverse_rate_constant_per_second": {"r²SCAN+rVV10": [-18.3, -11.3, -6.8], "rev-vdW-DF2": [-16.8, -10.1, -5.9], "optB88-vdW": [-15.4, -9.1, -5.0], "spread": [2.9, 2.2, 1.8]}, "log10_chance_that_a_colliding_molecule_reacts_before_it_leaves": {"r²SCAN+rVV10": [-0.2, -1.0, -1.6], "rev-vdW-DF2": [-4.7, -4.7, -4.7], "optB88-vdW": [-4.4, -4.5, -4.5], "spread": [4.5, 3.7, 3.1]}, "log10_rate_per_site_per_second_if_it_were_the_only_reaction": {"r²SCAN+rVV10": [-14.3, -8.2, -4.3], "rev-vdW-DF2": [-12.5, -6.8, -3.1], "optB88-vdW": [-14.4, -8.3, -4.3], "spread": [1.9, 1.5, 1.2]}}, {"equation": "[C₆H₅N]H* + MoOCl₄ → [C₆H₅N]MoCl₄(OH)*, where the inhibitor's group is in square brackets", "note": "By r²SCAN+rVV10 at 250 °C its product mostly falls back, so its rate rests on the assumed further step, and would be higher if that is quicker.", "vibrations": "estimated", "over_its_transition_state_from_the_bound_molecule": {"log10_prefactor_per_second_at_400_C": 13.2, "arrhenius_activation_energy_eV_at_400_C": {"r²SCAN+rVV10": 0.94, "rev-vdW-DF2": 0.98, "optB88-vdW": 1.02}, "log10_rate_constant_per_second": {"r²SCAN+rVV10": [4.2, 6.2, 7.5], "rev-vdW-DF2": [3.8, 5.9, 7.2], "optB88-vdW": [3.4, 5.6, 7.0], "spread": [0.8, 0.6, 0.5]}}, "log10_reverse_rate_constant_per_second": {"r²SCAN+rVV10": [12.2, 12.4, 12.5], "rev-vdW-DF2": [10.5, 11.1, 11.5], "optB88-vdW": [10.0, 10.7, 11.2], "spread": [2.2, 1.7, 1.3]}, "log10_rate_of_first_reaching_its_product_per_site_per_second": {"r²SCAN+rVV10": [3.9, 4.1, 4.1], "rev-vdW-DF2": [3.6, 4.1, 4.1], "optB88-vdW": [3.3, 4.1, 4.1], "spread": [0.6, 0.0, 0.0]}, "log10_rate_per_site_per_second_if_it_were_the_only_reaction": {"r²SCAN+rVV10": [-8.0, -6.2, -5.1], "rev-vdW-DF2": [-6.7, -5.2, -4.3], "optB88-vdW": [-6.6, -5.2, -4.2], "spread": [1.4, 1.0, 0.9]}}, {"equation": "MoOCl₄ → its products* (Mo–Cl parted)", "note": "No barrier was found on the path to its product. By r²SCAN+rVV10 at 250 °C its product mostly falls back, so its rate rests on the assumed further step, and would be higher if that is quicker.", "vibrations": "estimated", "log10_rate_per_site_per_second_if_it_were_the_only_reaction": {"r²SCAN+rVV10": [-10.6, -8.3, -6.8], "rev-vdW-DF2": [-8.3, -6.4, -5.3], "optB88-vdW": [-8.6, -6.7, -5.5], "spread": [2.3, 1.9, 1.5]}}]}}, "on_the_layer_with_one_molecule_missing": {"the_layer_alone": {"room_above_the_roomiest_site_Å": 4.0, "work_function_eV": 3.25, "dipole_e_Å": 1.47}, "binding": {"value": {"quantity": "adsorption energy of the whole precursor, which is negative where it binds", "eV": {"r²SCAN+rVV10": -6.29, "optB88-vdW": -5.51, "rev-vdW-DF2": -5.51, "r²SCAN+rVV10 on a finer k-mesh": -6.25}, "agreement": "The slab's 3 methods with dispersion agree on the sign, and span 0.78 eV, or 12% of r²SCAN+rVV10's value."}, "held_by": "bonding of its Mo to the face's W, bonding of its O to the face's W, bonding of its Cl to the face's W and hydrogen bonding of its Cl to an inhibitor's H", "shortest_distances_Å": {"its O to the face's W": 2.06, "its Mo to the face's W": 2.52}, "height_of_its_Mo_above_the_undisturbed_layer's_highest_heavy_atom_Å": -0.2, "bader_charge_of_the_bound_molecule_e": -2.52, "notes": ["In rev-vdW-DF2 the atoms' moments differ much from r²SCAN+rVV10's in the bound precursor."]}, "reactions": [{"sort": "scission of its Mo–Cl bond", "equation": "MoOCl₄ → MoOCl₃* + Cl*"}, {"sort": "the reaction of a pose as DFT relaxed it", "equation": "MoOCl₄ → its products* (Mo–Cl parted)", "outcome": "A pose that the learned potential had reached from the gas, with springs keeping the precursor whole, reacted as DFT relaxed it. No barrier before that pose was searched for.", "values": [{"quantity": "reaction energy with all the products on the surface, from the layer and the gas apart", "eV": {"r²SCAN+rVV10": -5.58, "optB88-vdW": -5.02, "rev-vdW-DF2": -5.03, "r²SCAN+rVV10 on a finer k-mesh": -5.59}, "agreement": "The slab's 3 methods with dispersion agree on the sign, and span 0.56 eV, or 10% of r²SCAN+rVV10's value."}], "states": [{"state": "the products on the surface", "energy_eV": -5.58, "height_of_its_Mo_above_the_undisturbed_layer's_highest_heavy_atom_Å": 0.0, "bonded_neighbours_Å": {"Mo124": "O125 1.87, Cl128 2.37, Cl127 2.43, Cl126 2.45, Cl129 2.80, W77 2.65, W78 2.83, W82 3.00"}, "bader_charges_e": {"Mo124": 1.37}, "work_function_eV": 4.33, "dipole_e_Å": 0.59}]}], "not_searched": ["No further reaction was searched, since in the learned potential the precursor reacts freely with the face itself."], "note_on_the_rates": "The bound precursor hardly leaves at these temperatures, so its metal is taken up however slowly it then reacts.", "rates": {"celsius": [250, 400, 550], "gas_pressure_Pa": 10, "log10_collisions_with_a_site_per_second": [4.2, 4.1, 4.1], "the_whole_molecule": {"vibrations": "estimated", "entropy_of_adsorption_J_per_mol_K_at_400_C_and_1_bar": -193, "desorption": {"log10_prefactor_per_second_at_400_C": 18.0, "arrhenius_activation_energy_eV_at_400_C": {"r²SCAN+rVV10": 6.15, "rev-vdW-DF2": 5.37, "optB88-vdW": 5.37}, "log10_rate_constant_per_second": {"r²SCAN+rVV10": [-41.4, -28.1, -19.7], "rev-vdW-DF2": [-33.8, -22.3, -15.0], "optB88-vdW": [-33.9, -22.3, -15.0], "spread": [7.6, 5.8, 4.7]}}, "log10_share_of_sites_taken_if_it_did_not_react": {"r²SCAN+rVV10": [0.0, 0.0, 0.0], "rev-vdW-DF2": [0.0, 0.0, 0.0], "optB88-vdW": [0.0, 0.0, 0.0], "spread": [0.0, 0.0, 0.0]}}, "reactions": [{"equation": "MoOCl₄ → MoOCl₃* + Cl*"}, {"equation": "MoOCl₄ → its products* (Mo–Cl parted)", "note": "No barrier was found on the path to its product. By r²SCAN+rVV10 at 250 °C its product mostly falls back, so its rate rests on the assumed further step, and would be higher if that is quicker.", "vibrations": "estimated", "log10_rate_per_site_per_second_if_it_were_the_only_reaction": {"r²SCAN+rVV10": [-6.8, -5.3, -4.3], "rev-vdW-DF2": [-4.6, -3.5, -2.9], "optB88-vdW": [-4.7, -3.6, -3.0], "spread": [2.2, 1.8, 1.4]}}]}}, "run_times": ["annealing of the layer with the learned potential PET-MAD and D3(BJ), 2 runs (123 to 136 atoms): 211 to 296 s each on 16 vCPUs (AMD EPYC, Intel Xeon).", "search for the precursor's poses on the layer with the learned potential PET-MAD and D3(BJ), 2 runs (129 to 142 atoms): 669 to 695 s each on 16 vCPUs (AMD EPYC, Intel Xeon).", "search for the precursor's reaction in the layer with the learned potential PET-MAD and D3(BJ), 3 runs (129 to 142 atoms): 2,144 to 3,441 s each on 16 vCPUs (AMD EPYC).", "r²SCAN+rVV10 relaxation of a molecule in the DFT code, with the learned potential PET-MAD choosing the steps (6 atoms): 19 s on 8 vCPUs (AMD EPYC).", "r²SCAN+rVV10 single point of a molecule in the DFT code, with a search for lower electronic states, 2 runs (6 atoms): 23 to 46 s each on 8 vCPUs (AMD EPYC, Intel Xeon).", "r²SCAN+rVV10 relaxation, with the learned potential PET-MAD choosing the steps, 10 runs (123 to 142 atoms): 91 to 1,362 s each on 16 vCPUs (AMD EPYC, Intel Xeon).", "anneals by molecular dynamics, and relaxations with a learned potential, and not DFT, 6 runs (129 to 142 atoms): 51 to 174 s each on one shared H100.", "r²SCAN+rVV10 single point, with a search for lower electronic states, 12 runs (123 to 142 atoms): 866 to 3,216 s each on 16 vCPUs (AMD EPYC, Intel Xeon).", "r²SCAN+rVV10 relaxation, with the learned potential PET-MAD choosing the steps, 4 runs (129 to 142 atoms): 376 to 1,352 s each on 32 vCPUs (AMD EPYC, Intel Xeon).", "r²SCAN+rVV10 single point, with a search for lower electronic states, 11 runs (123 to 142 atoms): 410 to 2,856 s each on 32 vCPUs (AMD EPYC, Intel Xeon).", "r²SCAN+rVV10 search for a saddle in the DFT code, with the learned potential PET-MAD choosing the steps, 5 runs (129 to 142 atoms): 1,204 to 2,452 s each on 16 vCPUs (Intel Xeon).", "r²SCAN+rVV10 search for a saddle in the DFT code, with the learned potential PET-MAD choosing the steps, 2 runs (142 atoms): 1,079 to 1,714 s each on 32 vCPUs (AMD EPYC).", "rev-vdW-DF2 single point, with a search for lower electronic states, 5 runs (123 to 136 atoms): 589 to 1,518 s each on 16 vCPUs (AMD EPYC, Intel Xeon).", "optB88-vdW single point, with a search for lower electronic states, 5 runs (123 to 136 atoms): 575 to 1,687 s each on 16 vCPUs (AMD EPYC, Intel Xeon).", "rev-vdW-DF2 single point of a molecule in the DFT code, with a search for lower electronic states (6 atoms): 56 s on 8 vCPUs (Intel Xeon).", "optB88-vdW single point of a molecule in the DFT code, with a search for lower electronic states (6 atoms): 19 s on 8 vCPUs (AMD EPYC).", "rev-vdW-DF2 single point, with a search for lower electronic states, 7 runs (129 to 142 atoms): 221 to 1,217 s each on 32 vCPUs (AMD EPYC, Intel Xeon).", "optB88-vdW single point, with a search for lower electronic states, 7 runs (129 to 142 atoms): 301 to 684 s each on 32 vCPUs (AMD EPYC, Intel Xeon).", "r²SCAN+rVV10 single point, with a search for lower electronic states, 7 runs (129 to 142 atoms): 649 to 1,387 s each on 60 vCPUs (AMD EPYC)."]}